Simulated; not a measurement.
{"formula": "C26H32N6NiO8", "space_group": "P-1", "property": "electric field gradients and quadrupole couplings", "method": {"name": "r²SCAN+rVV10", "program": "our DFT code", "known_error": "In our tests on 74 crystals, none a known magnet or with a U, 83 quadrupole couplings lay typically 10% from the measured ones, but small ones can be far off, and in four salts with nearly degenerate d orbitals Fe's Mössbauer splittings were mostly 1.6 to 3 times too large."}, "notes": ["The gradients are for atoms at rest. Vzz is the tensor's principal value of largest size. A coupling is the size of eQVzz/h, for the isotope's tabulated quadrupole moment Q (Stone, IAEA, INDC(NDS)-0833, 2021). A site's number counts its element's sites in the structure's order.", "The gradient at Ni is less sure than the known error says. In our repeats of gradients over 0.3 × 10²¹ V/m² that passed our other checks, our DFT code's and VASP's sizes differed by over a quarter at 17 of 48 sites of Ni and 12 of 44 of Ir, against 4% of all others.", "The gradients are those of the magnetic state, whose order, uneven filling of the orbitals or slight distortion can give a site a gradient or an asymmetry that the structure's symmetry forbids. Where it makes a site's atoms differ, the largest is given. An NQR line leaves out the hyperfine field of that order, which would split it.", "Our tests had no ²H, and no ¹⁴N in a molecule. Where water or a CH₃, NH₃ or NH₄ group turns, a measured coupling is an average, and can be far smaller.", "The remaining notes are on the crystal's structure and ground state.", "Without a U, the gap in r²SCAN+rVV10 of a compound with moments on an open d shell can be several times too narrow.", "r²SCAN+rVV10 can choose the wrong magnetic order, or give one to a crystal that really has none."], "caution": "Some of these results are doubtful; see the notes after them.", "values": {"sites": {"N1": {"Vzz_1e21_V_per_m2": -6.15, "asymmetry": 0.4, "Vzz_axis": "at 70° to the line to its nearest atom, an H", "isotope": "14N", "quadrupole_coupling_size_MHz": 3.04, "highest_NQR_line_MHz": 2.58}, "N2": {"Vzz_1e21_V_per_m2": -8.09, "asymmetry": 0.23, "Vzz_axis": "at 72° to the line to its nearest atom, an H", "isotope": "14N", "quadrupole_coupling_size_MHz": 4.0, "highest_NQR_line_MHz": 3.23}, "N3": {"Vzz_1e21_V_per_m2": 0.68, "asymmetry": 0.4, "Vzz_axis": "towards a neighbouring O", "isotope": "14N", "quadrupole_coupling_size_MHz": 0.337, "highest_NQR_line_MHz": 0.287}, "H1": {"Vzz_1e21_V_per_m2": 3.52, "asymmetry": 0.14, "isotope": "2H", "quadrupole_coupling_size_MHz": 0.243, "highest_NQR_line_MHz": 0.191}, "H2": {"Vzz_1e21_V_per_m2": 3.27, "asymmetry": 0.13, "isotope": "2H", "quadrupole_coupling_size_MHz": 0.226, "highest_NQR_line_MHz": 0.177}, "H3": {"Vzz_1e21_V_per_m2": 2.88, "asymmetry": 0.08, "isotope": "2H", "quadrupole_coupling_size_MHz": 0.199, "highest_NQR_line_MHz": 0.153}, "H4": {"Vzz_1e21_V_per_m2": 2.76, "asymmetry": 0.03, "isotope": "2H", "quadrupole_coupling_size_MHz": 0.191, "highest_NQR_line_MHz": 0.145}, "H5": {"Vzz_1e21_V_per_m2": 2.86, "asymmetry": 0.07, "isotope": "2H", "quadrupole_coupling_size_MHz": 0.197, "highest_NQR_line_MHz": 0.151}, "H6": {"Vzz_1e21_V_per_m2": 3.53, "asymmetry": 0.14, "isotope": "2H", "quadrupole_coupling_size_MHz": 0.244, "highest_NQR_line_MHz": 0.192}, "H7": {"Vzz_1e21_V_per_m2": 2.63, "asymmetry": 0.16, "isotope": "2H", "quadrupole_coupling_size_MHz": 0.182, "highest_NQR_line_MHz": 0.143}, "H8": {"Vzz_1e21_V_per_m2": 2.86, "asymmetry": 0.06, "isotope": "2H", "quadrupole_coupling_size_MHz": 0.198, "highest_NQR_line_MHz": 0.151}, "H9": {"Vzz_1e21_V_per_m2": 3.34, "asymmetry": 0.13, "isotope": "2H", "quadrupole_coupling_size_MHz": 0.231, "highest_NQR_line_MHz": 0.18}, "H10": {"Vzz_1e21_V_per_m2": 2.7, "asymmetry": 0.03, "isotope": "2H", "quadrupole_coupling_size_MHz": 0.186, "highest_NQR_line_MHz": 0.141}, "H11": {"Vzz_1e21_V_per_m2": 2.83, "asymmetry": 0.07, "isotope": "2H", "quadrupole_coupling_size_MHz": 0.195, "highest_NQR_line_MHz": 0.15}, "H12": {"Vzz_1e21_V_per_m2": 2.88, "asymmetry": 0.08, "isotope": "2H", "quadrupole_coupling_size_MHz": 0.199, "highest_NQR_line_MHz": 0.153}, "H13": {"Vzz_1e21_V_per_m2": 2.73, "asymmetry": 0.07, "isotope": "2H", "quadrupole_coupling_size_MHz": 0.188, "highest_NQR_line_MHz": 0.145}, "H14": {"Vzz_1e21_V_per_m2": 3.43, "asymmetry": 0.12, "isotope": "2H", "quadrupole_coupling_size_MHz": 0.237, "highest_NQR_line_MHz": 0.185}, "H15": {"Vzz_1e21_V_per_m2": 2.88, "asymmetry": 0.09, "isotope": "2H", "quadrupole_coupling_size_MHz": 0.199, "highest_NQR_line_MHz": 0.154}, "H16": {"Vzz_1e21_V_per_m2": 2.82, "asymmetry": 0.06, "isotope": "2H", "quadrupole_coupling_size_MHz": 0.195, "highest_NQR_line_MHz": 0.149}, "Ni": {"Vzz_1e21_V_per_m2": 5.83, "asymmetry": 0.69, "isotope": "61Ni", "quadrupole_coupling_size_MHz": 22.8, "highest_NQR_line_MHz": 12.3}, "C1": {"Vzz_1e21_V_per_m2": -2.92, "asymmetry": 0.29}, "C2": {"Vzz_1e21_V_per_m2": 2.71, "asymmetry": 0.21}, "C3": {"Vzz_1e21_V_per_m2": 2.68, "asymmetry": 0.3}, "C4": {"Vzz_1e21_V_per_m2": 2.55, "asymmetry": 0.16}, "C5": {"Vzz_1e21_V_per_m2": -1.1, "asymmetry": 0.66}, "C6": {"Vzz_1e21_V_per_m2": 2.34, "asymmetry": 0.24}, "C7": {"Vzz_1e21_V_per_m2": 2.21, "asymmetry": 0.28}, "C8": {"Vzz_1e21_V_per_m2": 2.73, "asymmetry": 0.14}, "C9": {"Vzz_1e21_V_per_m2": 2.55, "asymmetry": 0.26}, "C10": {"Vzz_1e21_V_per_m2": -2.85, "asymmetry": 0.4}, "C11": {"Vzz_1e21_V_per_m2": 2.5, "asymmetry": 0.37}, "C12": {"Vzz_1e21_V_per_m2": 2.91, "asymmetry": 0.09}, "C13": {"Vzz_1e21_V_per_m2": 2.02, "asymmetry": 0.35}, "O1": {"Vzz_1e21_V_per_m2": -20.8, "asymmetry": 0.97, "isotope": "17O", "quadrupole_coupling_size_MHz": 12.9, "highest_NQR_line_MHz": 3.42}, "O2": {"Vzz_1e21_V_per_m2": -12.9, "asymmetry": 0.65, "isotope": "17O", "quadrupole_coupling_size_MHz": 7.99, "highest_NQR_line_MHz": 2.24}, "O3": {"Vzz_1e21_V_per_m2": 22.1, "asymmetry": 0.64, "isotope": "17O", "quadrupole_coupling_size_MHz": 13.7, "highest_NQR_line_MHz": 3.84}, "O4": {"Vzz_1e21_V_per_m2": 21.3, "asymmetry": 0.83, "isotope": "17O", "quadrupole_coupling_size_MHz": 13.2, "highest_NQR_line_MHz": 3.59}}}, "structure": {"cell": {"a": 5.681, "b": 9.339, "c": 13.07, "alpha": 106.58, "beta": 97.36, "gamma": 105.66}, "sites": [["N", "2i", 0.1075, 0.8105, 0.0221], ["N", "2i", 0.133, 0.2914, 0.3225], ["N", "2i", 0.2701, 0.036, 0.8213], ["H", "2i", 0.0499, 0.7456, 0.6738], ["H", "2i", 0.0438, 0.8022, 0.0904], ["H", "2i", 0.0014, 0.1214, 0.45], ["H", "2i", 0.0423, 0.7971, 0.3624], ["H", "2i", 0.0859, 0.6107, 0.4756], ["H", "2i", 0.1796, 0.4032, 0.3201], ["H", "2i", 0.1977, 0.192, 0.2036], ["H", "2i", 0.2507, 0.452, 0.7364], ["H", "2i", 0.2982, 0.8564, 0.0422], ["H", "2i", 0.3054, 0.8743, 0.3136], ["H", "2i", 0.29, 0.0923, 0.5971], ["H", "2i", 0.3382, 0.4139, 0.0343], ["H", "2i", 0.3844, 0.7065, 0.8881], ["H", "2i", 0.3782, 0.0933, 0.1708], ["H", "2i", 0.3725, 0.578, 0.6202], ["H", "2i", 0.4738, 0.666, 0.1885], ["Ni", "1a", 0, 0, 0], ["C", "2i", 0.0309, 0.6628, 0.9362], ["C", "2i", 0.1195, 0.4821, 0.7855], ["C", "2i", 0.1218, 0.6245, 0.2384], ["C", "2i", 0.196, 0.625, 0.8713], ["C", "2i", 0.2072, 0.7741, 0.3362], ["C", "2i", 0.21, 0.4432, 0.0853], ["C", "2i", 0.2018, 0.1798, 0.4666], ["C", "2i", 0.2847, 0.5848, 0.1718], ["C", "2i", 0.2866, 0.6697, 0.4916], ["C", "2i", 0.2952, 0.2743, 0.4061], ["C", "2i", 0.3788, 0.7615, 0.4288], ["C", "2i", 0.3635, 0.1632, 0.5484], ["C", "2i", 0.4464, 0.6518, 0.5733], ["O", "2i", 0.1202, 0.0942, 0.7864], ["O", "2i", 0.2609, 0.1384, 0.1402], ["O", "2i", 0.298, 0.0341, 0.9197], ["O", "2i", 0.4018, 0.9783, 0.7625]], "relaxed_in": "r²SCAN+rVV10", "starting_structure": "a measured one from the Crystallography Open Database"}, "ground_state": {"method": "r²SCAN+rVV10", "program": "our DFT code", "energy_above_hull_meV_per_atom": 246, "magnetic_order": "ferromagnetic", "kind_of_order_is_decided_in_this_method": false}, "notes_on_the_results": {"notes": ["By Löwdin's projections, N1's p orbital along the axis of Vzz holds 1.65 electrons, and the two across it 1.29 each on average; N2's p orbital along the axis of Vzz holds 1.67 electrons, and the two across it 1.27 each on average; N3's p orbital along the axis of Vzz holds 0.98 electrons, and the two across it 1.07 each on average. These counts move charge from anions to cations, so they compare only between sites with like neighbours, and to about 0.03 electron. In our tests such counts followed large changes of a gradient, but not always those of about 10%.", "Where the asymmetry is near 1, Vzz's sign and axis say little.", "The remaining notes are on the crystal's structure and ground state.", "Its volume ends 6% smaller than in the measured structure from which it began. The calculation leaves out thermal and zero-point expansion.", "The magnetic order is undecided, since the lowest states are too close to rank with confidence.", "The gap depends on the order: in r²SCAN+rVV10 and on the same k-points, another state, with opposed spins and no net moment, has a gap that is 0.11 eV wider."]}, "run_times": {"this_property": ["Our DFT code, r²SCAN+rVV10 single point with electric field gradients (73 atoms, 80 k-points, spin-polarised): 2.3 min on 16 vCPUs (Intel Xeon).", "Our DFT code, r²SCAN+rVV10 single point (73 atoms, 80 k-points, spin-polarised): 3.9 min on 16 vCPUs (Intel Xeon).", "Together these used 1.7 vCPU-hours."]}}